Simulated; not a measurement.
{"formula": "KB21H18", "space_group": "C2", "property": "orbital make-up of the electronic states", "method": {"name": "r²SCAN, with Löwdin's projections of the states", "program": "our DFT code", "known_error": "In our tests on 61 crystals, our DFT code and VASP agreed within 0.05 eV on a centre and 1 point on a share nine times in ten, but another choice of orbitals often changes a share by 10 to 60% of itself, and typically moves a centre by 0.1 eV, or by 0.3 for an early metal's d and 0.7 for a metal's p."}, "notes": ["Our DFT code projects the states on free atoms' orbitals, made orthogonal by Löwdin's method, and our own script averages over energy, so counts and shares are approximate.", "A shell's centre is the mean energy of the middle 80% of its filled states, over all its element's atoms, and its marks are the means around their 10% and 90% points. Its count includes its share of the bonds, so a formally empty shell has one too.", "Energies are from the valence-band top, and states are counted down to −12 eV, or −17 for K 3p and B 2p. A shell may have gaps between its marks, so its centre is a mean and needn't be a level. Weight in a distant band can pull a mark far out, and the centre too.", "The shares of the highest filled and the lowest empty state are means over any states that are degenerate with them. Those within 0.3 eV can differ, since a flatter band nearby can outweigh that state.", "The rest of the states lies in shells that aren't named, such as most elements' outer s, or in no orbital, as between the atoms. Most metals' empty p shells aren't projected on, so their neighbours' counts and shares take in part of that weight.", "The remaining notes are on the crystal's structure and ground state.", "The gap in r²SCAN is typically 20 to 30% too narrow, by our tests."], "values": {"filled_shells": {"K 3p": {"electrons_per_atom": 6.0, "centre_eV": -11.99, "lower_mark_eV": -12.1, "upper_mark_eV": -11.9}, "B 2p": {"electrons_per_atom": 2.4, "centre_eV": -3.06, "lower_mark_eV": -9.2, "upper_mark_eV": -0.3}, "H 1s": {"electrons_per_atom": 0.9, "centre_eV": -2.48, "lower_mark_eV": -5.9, "upper_mark_eV": -0.3}}, "shares_within_0.3_eV_of_the_valence_band_top_percent": {"B 2p": 75, "H 1s": 23, "the rest": 2}, "shares_within_0.3_eV_of_the_conduction_band_bottom_percent": {"B 2p": 86, "H 1s": 3, "the rest": 11}, "shares_of_the_highest_filled_state_percent": {"B 2p": 75, "H 1s": 23, "the rest": 2}, "shares_of_the_lowest_empty_state_percent": {"B 2p": 85, "H 1s": 3, "the rest": 12}}, "structure": {"cell": {"a": 12.555, "b": 7.132, "c": 16.903, "beta": 95.56}, "sites": [["K", "2a", 0, -0.03, 0], ["K", "2b", 0, 0.2034, 0.5], ["B", "4c", 0.0197, 0.7564, 0.7096], ["B", "4c", 0.0359, 0.7834, 0.6093], ["B", "4c", 0.0477, 0.5541, 0.6532], ["B", "4c", 0.0717, 0.6978, 0.8393], ["B", "4c", 0.0984, 0.9474, 0.6796], ["B", "4c", 0.1187, 0.5752, 0.75], ["B", "4c", 0.1231, 0.465, 0.8456], ["B", "4c", 0.1332, 0.6286, 0.5805], ["B", "4c", 0.1513, 0.8218, 0.7663], ["B", "4c", 0.1606, 0.6372, 0.9205], ["B", "4c", 0.1632, 0.0997, 0.1755], ["B", "4c", 0.164, 0.8659, 0.5963], ["B", "4c", 0.1764, 0.8574, 0.8714], ["B", "4c", 0.1863, 0.494, 0.6608], ["B", "4c", 0.2087, 0.3362, 0.1821], ["B", "4c", 0.2104, 0.218, 0.0921], ["B", "4c", 0.2363, 0.4323, 0.791], ["B", "4c", 0.2382, 0.8984, 0.6876], ["B", "4c", 0.2402, 0.1916, 0.3678], ["B", "4c", 0.2425, 0.9818, 0.108], ["B", "4c", 0.2478, 0.1609, 0.2632], ["H", "4c", 0.0192, 0.4369, 0.3597], ["H", "4c", 0.018, 0.7298, 0.15], ["H", "4c", 0.0425, 0.8267, 0.4316], ["H", "4c", 0.0656, 0.7806, 0.2692], ["H", "4c", 0.067, 0.1039, 0.6845], ["H", "4c", 0.0658, 0.3371, 0.8565], ["H", "4c", 0.071, 0.0657, 0.1788], ["H", "4c", 0.1246, 0.629, 0.983], ["H", "4c", 0.1292, 0.5558, 0.5168], ["H", "4c", 0.1576, 0.005, 0.9], ["H", "4c", 0.1495, 0.2735, 0.0388], ["H", "4c", 0.1489, 0.4618, 0.1866], ["H", "4c", 0.1575, 0.1683, 0.3954], ["H", "4c", 0.1835, 0.9703, 0.5445], ["H", "4c", 0.2057, 0.8576, 0.0672], ["H", "4c", 0.1979, 0.5192, 0.3059], ["H", "4c", 0.2153, 0.3404, 0.6489], ["H", "4c", 0.2415, 0.7826, 0.2313]], "relaxed_in": "r²SCAN", "starting_structure": "a measured one from the Crystallography Open Database"}, "ground_state": {"method": "r²SCAN", "program": "our DFT code", "energy_above_hull_meV_per_atom": 0, "magnetic_order": "none"}, "notes_on_the_results": {"notes": ["The highest energy at which K 3p holds most of the states is −11.89 eV, and the next band begins 1.25 eV above that."]}, "run_times": {"this_property": ["Our DFT code, r²SCAN single point with density of states (80 atoms, 48 k-points, 324-point k-mesh for the density of states): 4.4 min on 16 vCPUs (AMD EPYC)."]}}